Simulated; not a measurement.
{"formula": "Y4NiSn8", "space_group": "Pmm2", "property": "relaxed structure and formation energy", "method": {"name": "r²SCAN", "program": "dft", "known_error": "On alloys and other crystals with few anions or none in our tests, it missed measured formation enthalpies by 0.05 eV per atom and volumes by 1.5% on average. Its competing phases and elements may have used any of our builds. Put on one zero, their energies agreed within 0.13 meV per atom in nine of ten, but about one magnetic run in fifty ended in another state."}, "notes": ["A learned potential took the relaxation's first steps, and DFT finished it. No distortion of lower symmetry was looked for, except any that an order of spins or orbitals brings, so the crystal may be unstable against one.", "The values with spin–orbit coupling rest on a further run, with no atom moved. All the others leave it out.", "The hull is built from a list of measured and predicted phases of these elements, in the same method. Most of those were relaxed by a learned potential and then loosely by DFT, which in a few left the potential's cell as it was.", "In our tests the cohesive energies of 22 transition metals missed by 0.4 eV per atom on average, and a compound carries its elements' errors in proportion.", "The states at the Fermi level are averaged over about 0.1 eV.", "A label such as Y1 counts that element's sites, in the structure's order.", "The formation energy is relative to hcp Y (ferromagnetic in r²SCAN, unlike the real metal; the moments lower that metal by about 40 meV per Y atom), ferromagnetic fcc Ni and grey Sn.", "Our list of phases has no other structure of this formula, so none was compared.", "The relaxed crystal is itself among the listed phases, one from the Materials Project.", "r²SCAN puts grey tin, the reference for Sn, about 0.1 eV per atom too far below white tin, the metal (against the real difference in Mehl et al., arXiv:2010.07168). So a metal's formation energy can be about 0.1 eV too high for each Sn atom, as our fit to measured intermetallics also finds, with a wide scatter. That changes its energy above the hull only where elemental Sn is a competing phase."], "values": {"formation_energy_eV_per_atom": -0.617, "energy_above_hull_meV_per_atom": 10, "cohesive_energy_eV_per_atom": 4.25, "band_gap_eV": 0.0, "states_at_fermi_level_per_eV_per_atom": 0.33, "unenhanced_sommerfeld_coefficient_mJ_per_K2_per_mol_of_atoms": 0.77, "density_g_per_cm3": 6.97, "volume_Å3_per_atom": 25.01, "magnetic_order": "none", "formation_energy_with_spin_orbit_eV_per_atom": -0.617, "band_gap_with_spin_orbit_eV": 0.0, "states_at_fermi_level_with_spin_orbit_per_eV_per_atom": 0.33, "dimensions_of_bonding": 3, "is_polar": true, "nearest_neighbours_Å": {"Ni–Sn": 2.45, "Sn–Sn": 2.91, "Y–Sn": 3.15}, "neighbours": {"Y1, Y2 and Y3": "10 Sn at 3.15 to 3.54 Å", "Y4": "10 Sn at 3.26 to 3.69 Å and 4 Ni at 3.40 Å", "Ni": "5 Sn (1 at 2.45 and 4 at 2.52 Å) and 4 Y at 3.40 Å", "Sn1 and Sn8": "4 Sn at 3.09 Å and 4 Y at 3.29 to 3.33 Å", "Sn2": "1 Ni at 2.45 Å, 2 Sn at 2.91 Å and 6 Y (4 at 3.26 and 2 at 3.36 Å)", "Sn3 and Sn5": "2 Sn at 2.91 to 2.96 Å and 6 Y (4 at 3.15 to 3.16 and 2 at 3.54 to 3.69 Å)", "Sn4 and Sn6": "2 Ni at 2.52 Å (120 to 121° apart), 4 Sn at 3.09 Å and 4 Y at 3.21 to 3.45 Å", "Sn7": "2 Sn at 2.96 Å and 6 Y (4 at 3.19 and 2 at 3.44 Å)"}, "lowest_mixture_of_other_formulas": [{"formula": "YSn2", "space_group": "Cmcm", "share_of_atoms": 0.692, "formation_energy_eV_per_atom": -0.639, "structure_is_from": "the Materials Project"}, {"formula": "YNiSn2", "space_group": "Pnma", "share_of_atoms": 0.308, "formation_energy_eV_per_atom": -0.6, "structure_is_from": "the Materials Project"}], "energy_above_that_mixture_meV_per_atom": 10}, "structure": {"cell": {"a": 4.385, "b": 4.36, "c": 17.009}, "sites": [["Y", "1a", 0, 0, 0], ["Y", "1b", 0, 0.5, 0.2017], ["Y", "1c", 0.5, 0, 0.494], ["Y", "1d", 0.5, 0.5, 0.7048], ["Ni", "1a", 0, 0, 0.7876], ["Sn", "1a", 0, 0, 0.3492], ["Sn", "1a", 0, 0, 0.6435], ["Sn", "1b", 0, 0.5, 0.53], ["Sn", "1b", 0, 0.5, 0.8616], ["Sn", "1c", 0.5, 0, 0.1634], ["Sn", "1c", 0.5, 0, 0.8609], ["Sn", "1d", 0.5, 0.5, 0.0461], ["Sn", "1d", 0.5, 0.5, 0.3458]], "relaxed_in": "r²SCAN", "before_relaxation": {"source": "a calculated one from the Materials Project", "space_group": "Pmm2", "cell": {"a": 4.403, "b": 4.412, "c": 16.909}, "sites": [["Y", "1a", 0, 0, 0], ["Y", "1b", 0, 0.5, 0.1994], ["Y", "1c", 0.5, 0, 0.4951], ["Y", "1d", 0.5, 0.5, 0.7013], ["Ni", "1a", 0, 0, 0.7881], ["Sn", "1a", 0, 0, 0.3518], ["Sn", "1a", 0, 0, 0.6425], ["Sn", "1b", 0, 0.5, 0.5275], ["Sn", "1b", 0, 0.5, 0.8605], ["Sn", "1c", 0.5, 0, 0.162], ["Sn", "1c", 0.5, 0, 0.8613], ["Sn", "1d", 0.5, 0.5, 0.0407], ["Sn", "1d", 0.5, 0.5, 0.344]]}}, "notes_on_the_results": {"notes": ["No lower state came from starting with parallel spins."]}, "run_times": {"relaxation_and_ground_state": ["r²SCAN single point (13 atoms, 32 k-points, spin-polarised): 8 s on 16 vCPUs (AMD EPYC).", "r²SCAN single point, 4 runs (13 atoms): from 25 s (112 k-points, spin-polarised, light settings) to 39 s (256 k-points) on 4 vCPUs, summing to 2.1 min.", "r²SCAN relaxation (13 atoms, 140 k-points, 6 steps): 89 s on 4 vCPUs (Intel Xeon 6975P-C).", "r²SCAN relaxation (13 atoms, 256 k-points, 4 steps): 4 s on one H100 GPU.", "r²SCAN single point with band energies (13 atoms, 160 k-points, bands at 160 k-points): 20 s on 16 vCPUs (AMD EPYC).", "r²SCAN single point with density of states (13 atoms, 96 k-points, 768-point k-mesh for the density of states): 54 s on 4 vCPUs (Intel Xeon 6975P-C).", "r²SCAN+SOC single point with density of states (13 atoms, 96 k-points, 768-point k-mesh for the density of states): 6 s on one H100 GPU.", "Together these used 25 vCPU-minutes and 11 s of an H100."]}}